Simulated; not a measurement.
{"series": "On fluorinated α-Al₂O₃(0001), with 15.3 F per nm², one Al atom takes one acnac after another", "what_changes": "their number", "about": "These values are gathered from the members' own records, and the series may have further members that aren't given here. A pair of members is compared in the methods that have both. The methods disagree on it if two put it in opposite orders, each by more than any stated margin, and it's otherwise too close to tell if one is within that margin. Signs are counted likewise. A percentage is null where the mean size is within the margin. Agreement between methods doesn't show that they're right.", "quantities": [{"quantity": "the energy to take up the last ligand from its acid, in eV", "methods_and_checks": ["A model of a step in thermal atomic layer etching. Materials and reagents are varied systematically, so this pair needn't be a known or workable etch. Each value is the energy of its equation's right side less the left, so a large positive one is a very unfavourable step. What isn't in square brackets is a gas. Each gas is the one written molecule, though some would condense or form dimers, as those of Al and Ga do strongly. Plane-wave PAW DFT, with no zero-point terms. Learned potentials proposed the structures, r²SCAN+rVV10 converged them, and any other method is a single point on those. RPBE has no dispersion term, so can put a state that dispersion binds, as it does a large adsorbed molecule, far too high. This sort missed our check against the temperatures at which chlorosilanes and TiCl₄ begin to etch fluoride powders, which tests only an order. Over 17 cases, the energy of an atom's whole removal from one flat face in r²SCAN+rVV10 put 28 of 38 like pairs (74%) in the measured order, where the mark was 75% and chance gives 50%. Those cases rest on seven slabs, and no other ligand or sort of surface was tested. With two or more ligands on the atom, one search alone can miss a far lower form. "], "members": [{"member": "1", "note": "[surface] + Hacnac → [Al with 1 acnac] + HF. With 1 acnac, 1 of the surface's own O has changed site. That state's energy includes this, on which the methods can differ much. With 1 acnac, the Al atom has moved 2.5 Å from its site, and is already partly removed. acnac is 4-iminopent-2-en-2-olate. Its own record lists a doubt.", "r²SCAN+rVV10": 1.45, "HSE06-D3(BJ)": 1.37, "rev-vdW-DF2": 1.21, "RPBE": 1.1, "ωB97M-V": 1.32}, {"member": "2", "note": "[Al with 1 acnac] + Hacnac → [Al with 2 acnac] + HF. With 1 acnac, 1 of the surface's own O has changed site. That state's energy includes this, on which the methods can differ much. With 1 acnac, the Al atom has moved 2.5 Å from its site, and is already partly removed. With 2 acnac, the Al atom has moved 3.0 Å from its site, and is already partly removed. acnac is 4-iminopent-2-en-2-olate. Its own record lists a doubt.", "r²SCAN+rVV10": 0.21, "HSE06-D3(BJ)": -0.07, "rev-vdW-DF2": 0.11, "RPBE": 0.92, "ωB97M-V": 0.04}, {"member": "3", "note": "[Al with 2 acnac] + Hacnac → [Al with 3 acnac] + HF. With 2 acnac, the Al atom has moved 3.0 Å from its site, and is already partly removed. With 3 acnac, the Al atom has moved 5.6 Å from its site, and is already partly removed. acnac is 4-iminopent-2-en-2-olate. By a learned potential, the surface with 3 acnac on its Al atom and 3 F fewer is metastable by about 0.7 eV. Its own record lists a doubt.", "r²SCAN+rVV10": 0.92, "HSE06-D3(BJ)": 0.84, "rev-vdW-DF2": 0.91, "RPBE": 1.39, "ωB97M-V": 0.83}], "agreement": {"margin": 0.03, "all methods but RPBE": {"on_each_member's_sign": {"agree": 2, "disagree": 1}, "on_each_pair's_order": {"agree": 3, "disagree": 0}}, "all methods": {"on_each_member's_sign": {"agree": 2, "disagree": 1}, "on_each_pair's_order": {"agree": 2, "disagree": 1}}, "HSE06-D3(BJ) against r²SCAN+rVV10": {"on_each_member's_sign": {"agree": 2, "disagree": 1}, "on_each_pair's_order": {"agree": 3, "disagree": 0}, "mean_difference": -0.147, "mean_absolute_difference_as_percent_of_the_mean_size": 17.1, "mean_absolute_difference_in_changes_between_members_as_percent_of_their_mean_size": 16.1}, "rev-vdW-DF2 against r²SCAN+rVV10": {"on_each_member's_sign": {"agree": 3, "disagree": 0}, "on_each_pair's_order": {"agree": 3, "disagree": 0}, "mean_difference": -0.117, "mean_absolute_difference_as_percent_of_the_mean_size": 13.6, "mean_absolute_difference_in_changes_between_members_as_percent_of_their_mean_size": 18.5}, "ωB97M-V against r²SCAN+rVV10": {"on_each_member's_sign": {"agree": 3, "disagree": 0}, "on_each_pair's_order": {"agree": 3, "disagree": 0}, "mean_difference": -0.13, "mean_absolute_difference_as_percent_of_the_mean_size": 15.1, "mean_absolute_difference_in_changes_between_members_as_percent_of_their_mean_size": 6.5}, "RPBE against r²SCAN+rVV10": {"on_each_member's_sign": {"agree": 3, "disagree": 0}, "on_each_pair's_order": {"agree": 2, "disagree": 1}, "mean_difference": 0.277, "mean_absolute_difference_as_percent_of_the_mean_size": 59.3, "mean_absolute_difference_in_changes_between_members_as_percent_of_their_mean_size": 85.5}}}, {"quantity": "the energy for the atom to leave with its ligands, in eV", "methods_and_checks": ["A model of a step in thermal atomic layer etching. Materials and reagents are varied systematically, so this pair needn't be a known or workable etch. Each value is the energy of its equation's right side less the left, so a large positive one is a very unfavourable step. What isn't in square brackets is a gas. Each gas is the one written molecule, though some would condense or form dimers, as those of Al and Ga do strongly. Plane-wave PAW DFT, with no zero-point terms. Learned potentials proposed the structures, r²SCAN+rVV10 converged them, and any other method is a single point on those. RPBE has no dispersion term, so can put a state that dispersion binds, as it does a large adsorbed molecule, far too high. This sort missed our check against the temperatures at which chlorosilanes and TiCl₄ begin to etch fluoride powders, which tests only an order. Over 17 cases, the energy of an atom's whole removal from one flat face in r²SCAN+rVV10 put 28 of 38 like pairs (74%) in the measured order, where the mark was 75% and chance gives 50%. Those cases rest on seven slabs, and no other ligand or sort of surface was tested. With two or more ligands on the atom, one search alone can miss a far lower form. "], "members": [{"member": "1", "note": "[Al with 1 acnac] → [vacancy] + AlF₂(acnac). With 1 acnac, 1 of the surface's own O has changed site. That state's energy includes this, on which the methods can differ much. With 1 acnac, the Al atom has moved 2.5 Å from its site, and is already partly removed. Its own record lists a doubt.", "r²SCAN+rVV10": 2.33, "HSE06-D3(BJ)": 2.14, "rev-vdW-DF2": 1.85, "RPBE": 0.56, "ωB97M-V": 2.28}, {"member": "2", "note": "[Al with 2 acnac] → [vacancy] + AlF(acnac)₂. With 2 acnac, the Al atom has moved 3.0 Å from its site, and is already partly removed. Its own record lists a doubt.", "r²SCAN+rVV10": 2.3, "HSE06-D3(BJ)": 2.39, "rev-vdW-DF2": 1.99, "RPBE": 0.13, "ωB97M-V": 2.41}, {"member": "3", "note": "[Al with 3 acnac] → [vacancy] + Al(acnac)₃. With 3 acnac, the Al atom has moved 5.6 Å from its site, and is already partly removed. By a learned potential, the surface with 3 acnac on its Al atom and 3 F fewer is metastable by about 0.7 eV. Its own record lists a doubt.", "r²SCAN+rVV10": 1.85, "HSE06-D3(BJ)": 2.01, "rev-vdW-DF2": 1.58, "RPBE": -0.39, "ωB97M-V": 1.98}], "agreement": {"margin": 0.03, "all methods but RPBE": {"on_each_member's_sign": {"agree": 3, "disagree": 0}, "on_each_pair's_order": {"agree": 2, "disagree": 0, "too_close_to_tell": 1}}, "all methods": {"on_each_member's_sign": {"agree": 2, "disagree": 1}, "on_each_pair's_order": {"agree": 2, "disagree": 1}}, "HSE06-D3(BJ) against r²SCAN+rVV10": {"on_each_member's_sign": {"agree": 3, "disagree": 0}, "on_each_pair's_order": {"agree": 2, "disagree": 0, "too_close_to_tell": 1}, "mean_difference": 0.02, "mean_absolute_difference_as_percent_of_the_mean_size": 6.8, "mean_absolute_difference_in_changes_between_members_as_percent_of_their_mean_size": 72.9}, "rev-vdW-DF2 against r²SCAN+rVV10": {"on_each_member's_sign": {"agree": 3, "disagree": 0}, "on_each_pair's_order": {"agree": 2, "disagree": 0, "too_close_to_tell": 1}, "mean_difference": -0.353, "mean_absolute_difference_as_percent_of_the_mean_size": 16.4, "mean_absolute_difference_in_changes_between_members_as_percent_of_their_mean_size": 43.7}, "ωB97M-V against r²SCAN+rVV10": {"on_each_member's_sign": {"agree": 3, "disagree": 0}, "on_each_pair's_order": {"agree": 2, "disagree": 0, "too_close_to_tell": 1}, "mean_difference": 0.0633, "mean_absolute_difference_as_percent_of_the_mean_size": 4.5, "mean_absolute_difference_in_changes_between_members_as_percent_of_their_mean_size": 37.5}, "RPBE against r²SCAN+rVV10": {"on_each_member's_sign": {"agree": 2, "disagree": 1}, "on_each_pair's_order": {"agree": 2, "disagree": 0, "too_close_to_tell": 1}, "mean_difference": -2.06, "mean_absolute_difference_as_percent_of_the_mean_size": 95.4, "mean_absolute_difference_in_changes_between_members_as_percent_of_their_mean_size": 97.9}}}, {"quantity": "the energy of the whole removal from this site, in eV", "methods_and_checks": ["A model of a step in thermal atomic layer etching. Materials and reagents are varied systematically, so this pair needn't be a known or workable etch. Each value is the energy of its equation's right side less the left, so a large positive one is a very unfavourable step. What isn't in square brackets is a gas. Each gas is the one written molecule, though some would condense or form dimers, as those of Al and Ga do strongly. Plane-wave PAW DFT, with no zero-point terms. Learned potentials proposed the structures, r²SCAN+rVV10 converged them, and any other method is a single point on those. RPBE has no dispersion term, so can put a state that dispersion binds, as it does a large adsorbed molecule, far too high. This sort missed our check against the temperatures at which chlorosilanes and TiCl₄ begin to etch fluoride powders, which tests only an order. Over 17 cases, the energy of an atom's whole removal from one flat face in r²SCAN+rVV10 put 28 of 38 like pairs (74%) in the measured order, where the mark was 75% and chance gives 50%. Those cases rest on seven slabs, and no other ligand or sort of surface was tested. With two or more ligands on the atom, one search alone can miss a far lower form. "], "members": [{"member": "1", "note": "[surface] + Hacnac → [vacancy] + AlF₂(acnac) + HF. Its own record lists a doubt.", "r²SCAN+rVV10": 3.78, "HSE06-D3(BJ)": 3.51, "rev-vdW-DF2": 3.06, "RPBE": 1.66, "ωB97M-V": 3.6}, {"member": "2", "note": "[surface] + 2 Hacnac → [vacancy] + AlF(acnac)₂ + 2 HF. Its own record lists a doubt.", "r²SCAN+rVV10": 3.96, "HSE06-D3(BJ)": 3.7, "rev-vdW-DF2": 3.32, "RPBE": 2.14, "ωB97M-V": 3.77}, {"member": "3", "note": "[surface] + 3 Hacnac → [vacancy] + Al(acnac)₃ + 3 HF. Its own record lists a doubt.", "r²SCAN+rVV10": 4.43, "HSE06-D3(BJ)": 4.15, "rev-vdW-DF2": 3.81, "RPBE": 3.01, "ωB97M-V": 4.17}], "agreement": {"margin": 0.03, "all methods but RPBE": {"on_each_member's_sign": {"agree": 3, "disagree": 0}, "on_each_pair's_order": {"agree": 3, "disagree": 0}}, "all methods": {"on_each_member's_sign": {"agree": 3, "disagree": 0}, "on_each_pair's_order": {"agree": 3, "disagree": 0}}, "HSE06-D3(BJ) against r²SCAN+rVV10": {"on_each_member's_sign": {"agree": 3, "disagree": 0}, "on_each_pair's_order": {"agree": 3, "disagree": 0}, "mean_difference": -0.27, "mean_absolute_difference_as_percent_of_the_mean_size": 6.7, "mean_absolute_difference_in_changes_between_members_as_percent_of_their_mean_size": 3.1}, "rev-vdW-DF2 against r²SCAN+rVV10": {"on_each_member's_sign": {"agree": 3, "disagree": 0}, "on_each_pair's_order": {"agree": 3, "disagree": 0}, "mean_difference": -0.66, "mean_absolute_difference_as_percent_of_the_mean_size": 16.3, "mean_absolute_difference_in_changes_between_members_as_percent_of_their_mean_size": 15.4}, "ωB97M-V against r²SCAN+rVV10": {"on_each_member's_sign": {"agree": 3, "disagree": 0}, "on_each_pair's_order": {"agree": 3, "disagree": 0}, "mean_difference": -0.21, "mean_absolute_difference_as_percent_of_the_mean_size": 5.2, "mean_absolute_difference_in_changes_between_members_as_percent_of_their_mean_size": 12.3}, "RPBE against r²SCAN+rVV10": {"on_each_member's_sign": {"agree": 3, "disagree": 0}, "on_each_pair's_order": {"agree": 3, "disagree": 0}, "mean_difference": -1.79, "mean_absolute_difference_as_percent_of_the_mean_size": 44.0, "mean_absolute_difference_in_changes_between_members_as_percent_of_their_mean_size": 107.7}}}]}